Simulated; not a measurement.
{"formula": "Ag5Al4", "space_group": "I4/mmm", "property": "orbital make-up of the electronic states", "method": {"name": "r²SCAN, with Löwdin's projections of the states", "program": "our DFT code", "known_error": "In our tests on 61 crystals, our DFT code and VASP agreed within 0.05 eV on a centre and 1 point on a share nine times in ten, but another choice of orbitals often changes a share by 10 to 60% of itself, and typically moves a centre by 0.1 eV, or by 0.3 for an early metal's d and 0.7 for a metal's p."}, "notes": ["Our DFT code projects the states on free atoms' orbitals, made orthogonal by Löwdin's method, and our own script averages over energy, so counts and shares are approximate.", "A shell's centre is the mean energy of the middle 80% of its filled states, over all its element's atoms, and its marks are the means around their 10% and 90% points. Its count includes its share of the bonds, so a formally empty shell has one too.", "Energies are from the Fermi level, and states are counted down to −12 eV, or −17 for Al 3p. A shell may have gaps between its marks, so its centre is a mean and needn't be a level. Weight in a distant band can pull a mark far out, and the centre too.", "Densities of states are of both spins, and are converged to about 5%, except beside narrow peaks and in dips. Those at the Fermi level are averaged over about 0.1 eV, so beside a steep edge they take in its tail."], "caution": "Some of these results are doubtful; see the notes after them.", "values": {"filled_shells": {"Ag 4d": {"electrons_per_atom": 9.8, "centre_eV": -5.82, "lower_mark_eV": -7.0, "upper_mark_eV": -4.5}, "Al 3p": {"electrons_per_atom": 2.5, "centre_eV": -4.15, "lower_mark_eV": -8.1, "upper_mark_eV": -0.8}}, "states_at_the_fermi_level_per_eV_per_atom": 0.33, "mean_states_per_eV_per_atom_in_ranges_from_the_fermi_level": {"−1.5 to 0 eV": 0.26, "−0.3 to 0 eV": 0.3, "0 to 0.3 eV": 0.34, "0 to 1.5 eV": 0.31}, "shares_at_the_fermi_level_percent": {"Al 3p": 37, "Ag 4d": 11, "the rest": 52}, "states_at_the_fermi_level_per_eV_per_atom_of_its_element": {"Ag 4d": 0.067, "Al 3p": 0.27}}, "structure": {"cell": {"a": 8.754, "c": 3.851}, "sites": [["Ag", "2a", 0, 0, 0], ["Ag", "8i", 0.3251, 0, 0], ["Al", "8h", 0.3346, 0.3346, 0]], "relaxed_in": "r²SCAN", "starting_structure": "a calculated one from the Alexandria database"}, "ground_state": {"method": "r²SCAN", "program": "our DFT code", "energy_above_hull_meV_per_atom": 55, "magnetic_order": "none"}, "notes_on_the_results": {"notes": ["Within 1.5 eV of the Fermi level the density of states, per eV and atom and averaged over about 0.1 eV, is highest (0.36) at +1.45 eV. Within 1.5 eV of the Fermi level it is lowest (0.23) at −0.55 eV.", "The rest of the states lies in shells that aren't named, such as most elements' outer s, or in no orbital, as between the atoms. At the Fermi level it is so large that the named shells are a poor description. Most metals' empty p shells aren't projected on, so their neighbours' counts and shares take in part of that weight.", "The remaining notes are on the crystal's structure and ground state.", "The crystal's relaxation began in space group Immm with 9 atoms in the primitive cell, and ended within 0.03 Å of the higher symmetry of space group I4/mmm.", "Another structure of this formula, one from Alexandria in space group P-1, lies 33 meV per atom below the crystal."]}, "run_times": {"this_property": ["Our DFT code, r²SCAN single point with density of states (9 atoms, 10×10×10 k-mesh, 19×19×19 k-mesh for the density of states): 76 s on 16 vCPUs (Intel Xeon)."]}}